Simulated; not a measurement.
{"formula": "Ca3Pd4As4", "space_group": "Pmmm", "property": "electric field gradients and quadrupole couplings", "method": {"name": "r²SCAN", "program": "dft", "known_error": "In our tests on 74 crystals, 83 quadrupole couplings of various elements lay typically 10% from the measured ones, and within 25% four times in five, though small ones can be far off."}, "notes": ["The gradients are for atoms at rest. Vzz is the tensor's principal value of largest size. A coupling is the size of eQVzz/h, for the isotope's tabulated quadrupole moment Q (Stone, IAEA, INDC(NDS)-0833, 2021). A site's number counts its element's sites in the structure's order."], "caution": "Some of these results are doubtful; see the notes after them.", "structure": {"cell": {"a": 4.089, "b": 4.269, "c": 12.635}, "sites": [["Ca", "1a", 0, 0, 0], ["Ca", "2r", 0, 0.5, 0.2994], ["Pd", "1c", 0, 0, 0.5], ["Pd", "1h", 0.5, 0.5, 0.5], ["Pd", "2s", 0.5, 0, 0.1882], ["As", "2s", 0.5, 0, 0.3806], ["As", "2t", 0.5, 0.5, 0.0985]], "relaxed_in": "r²SCAN", "starting_structure": "a calculated one, made by putting other elements into a structure from the Materials Project or the Crystallography Open Database and relaxing it with the learned potential PET-OMat"}, "values": {"sites": {"Ca1": {"Vzz_1e21_V_per_m2": 1.27, "asymmetry": 0.3, "isotope": "43Ca", "quadrupole_coupling_size_MHz": 1.25, "highest_NQR_line_MHz": 0.266}, "Ca2": {"Vzz_1e21_V_per_m2": 0.13, "asymmetry": 0.15, "isotope": "43Ca", "quadrupole_coupling_size_MHz": 0.127, "highest_NQR_line_MHz": 0.027}, "Pd1": {"Vzz_1e21_V_per_m2": null}, "Pd2": {"Vzz_1e21_V_per_m2": null}, "Pd3": {"Vzz_1e21_V_per_m2": null}, "As1": {"Vzz_1e21_V_per_m2": -4.44, "asymmetry": 0.37, "Vzz_axis": "along a", "isotope": "75As", "quadrupole_coupling_size_MHz": 33.4, "highest_NQR_line_MHz": 17.1}, "As2": {"Vzz_1e21_V_per_m2": 18.4, "asymmetry": 0.03, "Vzz_axis": "along c (towards a neighbouring As)", "isotope": "75As", "quadrupole_coupling_size_MHz": 138, "highest_NQR_line_MHz": 69.2}}}, "ground_state": {"method": "r²SCAN", "program": "dft", "energy_above_hull_meV_per_atom": 0, "magnetic_order": "none"}, "notes_on_the_results": {"notes": ["In 10²¹ V/m², Vzz comes out as +4.25 (asymmetry 0.51) at Pd1, +5.82 (asymmetry 0.59) at Pd2 and +12.2 (asymmetry 0.05) at Pd3. That isn't given as a value, since it's what is left of large parts that cancel, on which our codes have disagreed.", "By Löwdin's projections, As1's p orbital along the axis of Vzz holds 1.33 electrons, and the two across it 1.25 each on average; As2's p orbital along the axis of Vzz holds 1.04 electrons, and the two across it 1.39 each on average. These counts move charge from anions to cations, so they compare only between sites with like neighbours, and to about 0.03 electron. In our tests such counts followed large changes of a gradient, but not always those of about 10%.", "At Ca1 and Ca2, a coarser mesh of k-points may change the gradient by up to a quarter, or by 0.04 × 10²¹ V/m² where it is small."]}, "run_times": {"this_property": ["r²SCAN single point with electric field gradients (11 atoms, 864 k-points): 17 s on 16 vCPUs (AMD EPYC).", "r²SCAN single point with electric field gradients (11 atoms, 420 k-points): 33 s on 4 vCPUs (AMD EPYC).", "r²SCAN single point (11 atoms, 420 k-points): 47 s on 4 vCPUs (AMD EPYC).", "Together these used 9.9 vCPU-minutes."]}}